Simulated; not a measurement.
{"formula": "La8RuRh2", "space_group": "C2/m", "property": "relaxed structure and formation energy", "method": {"name": "r²SCAN", "program": "dft", "known_error": "On alloys and other crystals with few anions or none in our tests, it missed measured formation enthalpies by 0.05 eV per atom and volumes by 1.5% on average. Its competing phases and elements may have used any of our builds. Put on one zero, their energies agreed within 0.13 meV per atom in nine of ten, but about one magnetic run in fifty ended in another state."}, "notes": ["A learned potential took the relaxation's first steps, and DFT finished it. No distortion of lower symmetry was looked for, except any that an order of spins or orbitals brings, so the crystal may be unstable against one.", "The hull is built from a list of measured and predicted phases of these elements, in the same method. Most of those were relaxed by a learned potential and then loosely by DFT, which in a few left the potential's cell as it was.", "In our tests the cohesive energies of 22 transition metals missed by 0.4 eV per atom on average, and a compound carries its elements' errors in proportion.", "The states at the Fermi level are averaged over about 0.1 eV.", "A label such as La1 counts that element's sites, in the structure's order.", "The formation energy is relative to double hcp La, hcp Ru and fcc Rh.", "Our list of phases has no other structure of this formula, so none was compared."], "structure": {"cell": {"a": 13.024, "b": 8.655, "c": 6.779, "beta": 105.87}, "sites": [["La", "4i", 0.1325, 0, 0.75], ["La", "4i", 0.4118, 0, 0.2382], ["La", "8j", 0.1422, 0.2173, 0.2531], ["Ru", "2a", 0, 0, 0], ["Rh", "4i", 0.2948, 0, 0.5292]], "relaxed_in": "r²SCAN", "before_relaxation": {"source": "a calculated one from the Alexandria database", "space_group": "C2/m", "cell": {"a": 12.84, "b": 8.785, "c": 6.771, "beta": 106.4}, "sites": [["La", "4i", 0.1325, 0, 0.7416], ["La", "4i", 0.4151, 0, 0.2307], ["La", "8j", 0.1454, 0.2141, 0.2477], ["Ru", "2a", 0, 0, 0], ["Rh", "4i", 0.3034, 0, 0.5318]]}}, "values": {"formation_energy_eV_per_atom": -0.379, "energy_above_hull_meV_per_atom": 70, "cohesive_energy_eV_per_atom": 4.8, "band_gap_eV": 0.0, "states_at_fermi_level_per_eV_per_atom": 0.96, "unenhanced_sommerfeld_coefficient_mJ_per_K2_per_mol_of_atoms": 2.26, "density_g_per_cm3": 6.41, "volume_Å3_per_atom": 33.41, "magnetic_order": "none", "dimensions_of_bonding": 3, "is_polar": false, "nearest_neighbours_Å": {"La–Ru": 2.73, "La–Rh": 2.8}, "neighbours": {"La1": "1 Ru at 2.73 Å, 1 Rh at 2.91 Å (Ru–La–Rh 173°) and 10 La at 3.82 to 4.19 Å", "La2": "1 Rh at 2.80 Å and 7 La at 3.66 to 4.04 Å [1 more Rh at 3.71 Å]", "La3": "2 Rh at 2.86 and 2.99 Å, 1 Ru at 2.86 Å and 9 La at 3.76 to 4.04 Å", "Ru": "6 La (2 at 2.73 and 4 at 2.86 Å) [octahedron, angles 82 to 98°]", "Rh": "6 La at 2.80 to 2.99 Å [octahedron, angles 78 to 118°]"}, "lowest_mixture_of_other_formulas": [{"formula": "La7Rh3", "space_group": "P6_3mc", "share_of_atoms": 0.606, "formation_energy_eV_per_atom": -0.572, "structure_is_from": "the Materials Project"}, {"formula": "La4Ru", "space_group": "I4_1/amd", "share_of_atoms": 0.303, "formation_energy_eV_per_atom": -0.244, "structure_is_from": "Alexandria"}, {"formula": "La2Ru", "space_group": "Pnma", "share_of_atoms": 0.091, "formation_energy_eV_per_atom": -0.319, "structure_is_from": "OQMD"}], "energy_above_that_mixture_meV_per_atom": 70}, "notes_on_the_results": {"notes": ["No lower state came from starting with parallel or opposed spins."]}, "run_times": {"relaxation_and_ground_state": ["The learned potential PET-MAD, first guess at the structure, which DFT may not use (11 atoms): 17 s on 4 vCPUs (AMD EPYC).", "r²SCAN single point, 2 runs (11 atoms): 24 s (105 k-points, light settings) and 56 s (30 k-points, spin-polarised) on 4 vCPUs (Intel Xeon).", "r²SCAN single point, 12 runs (11 atoms): from 13 s to 34 s (both of those: 105 k-points, spin-polarised, light settings) on 16 vCPUs, summing to 4.1 min.", "r²SCAN relaxation (11 atoms, 120 k-points, 8 steps): 20 s on 16 vCPUs (AMD EPYC).", "r²SCAN single point with band energies (11 atoms, 126 k-points, bands at 179 k-points): 28 s on 16 vCPUs (AMD EPYC).", "Together these used 85 vCPU-minutes."]}}